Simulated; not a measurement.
{"formula": "RbBiPo2", "space_group": "R-3m", "property": "effective masses", "method": {"name": "r²SCAN+rVV10 without spin–orbit coupling or phonons, as the bare bands' conductivity masses, averaged over each edge's carriers at 300 K", "program": "The DFT code and BoltzTraP2 26.3.1", "known_error": "In our tests on two lead chalcogenides, of whose gaps spin–orbit coupling takes much, masses without it were about four times the measured ones or more."}, "notes": ["A carrier's mass is the harmonic mean over directions.", "The distance to the next band is the least at one k-point, among the states within 0.1 eV of the edge.", "Coordinates of k are in the reciprocal axes of the conventional cell.", "The remaining notes are on the crystal's structure and ground state.", "Nearly all the compounds of Po from which the hull is built are copies of like elements' compounds, so a missing competing phase is likelier than usual.", "Without spin–orbit coupling, the gap in r²SCAN+rVV10 of a compound of Pb, Bi or Po can be far wider than the real one, as it is in PbTe and Bi₂Te₃.", "With spin–orbit coupling a gap in r²SCAN+rVV10 is usually too narrow, so it needn't be nearer the real one than the gap without."], "caution": "Some of these results are doubtful; see the notes after them.", "structure": {"cell": {"a": 4.66, "c": 26.093}, "sites": [["Rb", "3a", 0, 0, 0], ["Bi", "3b", 0, 0, 0.5], ["Po", "6c", 0, 0, 0.2355]], "relaxed_in": "r²SCAN+rVV10", "starting_structure": "a guess, made by putting other elements into another crystal's structure, with its cell estimated from like compounds, by learned potentials and a fit to DFT's volumes"}, "values": {"electron_mass_mₑ": 0.1, "electron_masses_by_direction_mₑ": {"in the ab plane": 0.072, "along c": 0.61}, "electron_density_of_states_mass_mₑ": 0.14, "effective_density_of_conduction_states_at_300_K_per_cm3": 1.3e+18, "conduction_bottom_at": "zone-boundary point k = (0, 0, 1.5)", "distance_to_the_next_conduction_band_eV": 1.25, "hole_mass_mₑ": 1.2, "hole_masses_by_direction_mₑ": {"in the ab plane": 0.83, "along c": 7.1}, "hole_density_of_states_mass_mₑ": 5.1, "effective_density_of_valence_states_at_300_K_per_cm3": 2.9e+20, "valence_top_at": "near k = (0.09, 0.09, 0)", "distance_to_the_next_valence_band_eV": 0.0}, "ground_state": {"method": "r²SCAN+rVV10", "program": "dft", "energy_above_hull_meV_per_atom": 0, "magnetic_order": "none"}, "notes_on_the_results": {"notes": ["Spin–orbit coupling, which is left out, takes much of HSE06's gap, so the real masses may be far from these, and even several times lighter.", "With spin–orbit coupling HSE06 leaves little or no gap, so the real crystal may be a semimetal without these band edges.", "The remaining notes are on the crystal's structure and ground state.", "Spin–orbit coupling takes the ground state's density of states at the Fermi level from 0.00 to 0.10 per eV per atom."]}, "run_times": {"this_property": ["r²SCAN+rVV10 single point with band energies, 2 runs (4 atoms, 196 k-points): 14 s (bands at 1 k-point) and 25 s (bands at 48 k-points) on 4 vCPUs (Intel Xeon).", "r²SCAN+rVV10 single point with band energies, 5 runs (4 atoms, 196 k-points): from 4 s (bands at 248 k-points) to 19 s (bands at 320 k-points) on 16 vCPUs, summing to 55 s.", "BoltzTraP2, band interpolation and Boltzmann transport (4 atoms, 4 bands, 787 irreducible k-points): 31 s on 4 vCPUs (Intel Xeon).", "Together these used 19 vCPU-minutes."]}}